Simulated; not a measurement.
{"formula": "La3BiPN", "space_group": "P2_1/m", "property": "plasma frequency and Fermi velocity", "method": {"name": "r²SCAN+rVV10", "program": "The DFT code and BoltzTraP2 26.3.1", "known_error": "In our tests on 28 metals, its plasma frequencies missed the measured ones by 13% in the median and were mostly too high, most of all in the magnets Fe and FeSn, at 1.7 and 2.6 times the measured."}, "notes": ["The sums over the Fermi surface are at 300 K, without spin–orbit coupling. The plasma frequency is Drude's, unscreened. All electrons are taken to have one mean free path λ, which isn't calculated. Correlations that make electrons heavier are left out."], "caution": "Some of these results are doubtful; see the notes after them.", "structure": {"cell": {"a": 9.009, "b": 4.375, "c": 9.627, "beta": 104.38}, "sites": [["La", "2e", 0.059, 0.25, 0.3364], ["La", "2e", 0.3349, 0.25, 0.9742], ["La", "2e", 0.6038, 0.25, 0.3409], ["Bi", "2e", 0.6978, 0.25, 0.7343], ["P", "2e", 0.159, 0.25, 0.6423], ["N", "2e", 0.5893, 0.25, 0.1055]], "relaxed_in": "r²SCAN+rVV10", "starting_structure": "a calculated one from the Alexandria database"}, "values": {"plasma_frequency_eV": 0.55, "rms_fermi_velocity_1e5_m_per_s": 3.42, "resistivity_times_mean_free_path_1e-16_ohm_m2": 625, "lowest_plasma_frequency_eV": 0.11, "highest_plasma_frequency_eV": 0.88, "resistivity_times_mean_free_path_along_best_axis_1e-16_ohm_m2": 269, "resistivity_times_mean_free_path_along_worst_axis_1e-16_ohm_m2": null}, "ground_state": {"method": "r²SCAN+rVV10", "program": "dft", "energy_above_hull_meV_per_atom": 110, "magnetic_order": "none"}, "notes_on_the_results": {"notes": ["The plasma frequency is 0.88 eV along b, 0.36 at 2° from a and 0.11 at 2° from the normal to the ab plane, with a root mean square of 0.55. On their own k-mesh, these sums have 0.030 states per eV and atom at the Fermi level.", "The resistivity times λ is 269 × 10⁻¹⁶ Ω m² along b, 1100 at 3° from a and 7700 at 3° from the normal to the ab plane, with a harmonic mean of 625. A product of over 999 isn't given as a value, since it is only rough, and the k-mesh's noise can make it far too low.", "A plasma frequency under 0.2 eV may be mostly the k-mesh's noise.", "A check of the slopes at some points suggests that the interpolation makes the plasma frequency about 6% too low.", "In this method it has few carriers, whose number rests on a slight overlap of the bands, so these figures are only rough.", "The remaining notes are on the crystal's structure and ground state.", "The ground state's bands, in r²SCAN+rVV10, touch or overlap only slightly, and that functional can close a real gap."]}, "run_times": {"this_property": ["r²SCAN+rVV10 single point with band energies, 16 runs (12 atoms, 140 k-points): from 15 s (bands at 172 k-points) to 94 s (bands at 1,835 k-points) on 16 vCPUs (AMD EPYC), summing to 14 min.", "BoltzTraP2, band interpolation and Boltzmann transport, 4 runs (12 atoms, 4 bands): from 2 s (64 irreducible k-points) to 6 s (1,197 irreducible k-points) on 4 vCPUs (AMD EPYC), summing to 13 s.", "BoltzTraP2, band interpolation and Boltzmann transport, 2 runs (12 atoms, 4 bands): 22 s (3,245 irreducible k-points) and 3.4 min (9,174 irreducible k-points) on 32 vCPUs.", "Together these used 5.9 vCPU-hours."]}}